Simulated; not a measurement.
{"formula": "LiTl3Th2Te6", "space_group": "C2/m", "property": "Bader charges", "method": {"name": "r²SCAN+rVV10, with Bader's analysis of the density", "program": "our DFT code", "known_error": "In our tests on over 100 crystals, our DFT code's and VASP's mean charges of an element differed by 0.01 e in the median, and by about 0.3 e at most, in perchlorates, where our DFT code's match a calculation with all the electrons."}, "notes": ["A Bader charge is not an oxidation state: in a salt it's usually smaller, and in an alloy it also counts how the atoms share the space.", "Our own script averages the atoms' charges, and gives any maximum of the density on a bond between two like atoms of a non-metal or metalloid to those atoms.", "The values leave out spin–orbit coupling.", "The remaining notes are on the crystal's structure and ground state.", "The gap in r²SCAN+rVV10 is typically 20 to 30% too narrow, by our tests.", "With spin–orbit coupling a gap in r²SCAN+rVV10 is usually too narrow, so it needn't be nearer the real one than the gap without."], "values": {"mean_charges_e": {"Li": 0.91, "Tl": 0.49, "Th": 2.03, "Te": -1.07}, "mean_basin_volumes_Å3": {"Li": 4.7, "Tl": 32.4, "Th": 24.1, "Te": 45.5}}, "structure": {"cell": {"a": 7.767, "b": 13.463, "c": 8.492, "beta": 107.64}, "sites": [["Li", "2a", 0, 0, 0], ["Tl", "2d", 0, 0.5, 0.5], ["Tl", "4h", 0, 0.1666, 0.5], ["Th", "4g", 0, 0.3334, 0], ["Te", "4i", 0.263, 0, 0.7836], ["Te", "8j", 0.2418, 0.1686, 0.2204]], "relaxed_in": "r²SCAN+rVV10", "starting_structure": "a calculated one from the Alexandria database"}, "ground_state": {"method": "r²SCAN+rVV10", "program": "our DFT code", "energy_above_hull_meV_per_atom": 11, "magnetic_order": "none"}, "run_times": {"this_property": ["Our DFT code, r²SCAN+rVV10 single point with Bader charges (12 atoms, 100 k-points): 18 s on 16 vCPUs (Intel Xeon)."]}}